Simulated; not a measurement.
{"formula": "Cu2(OH)3Cl", "space_group": "P2_1/m", "property": "Bader charges", "method": {"name": "r²SCAN+U+rVV10 (U = 3 eV on Cu), with Bader's analysis of the density", "program": "our DFT code", "known_error": "In our tests on over 100 crystals, our DFT code's and VASP's mean charges of an element differed by 0.01 e in the median, and by about 0.3 e at most, in perchlorates, where our DFT code's match a calculation with all the electrons."}, "notes": ["A Bader charge is not an oxidation state: in a salt it's usually smaller, and in an alloy it also counts how the atoms share the space.", "Our own script averages the atoms' charges, and gives any maximum of the density on a bond between two like atoms of a non-metal or metalloid to those atoms.", "The remaining notes are on the crystal's structure and ground state.", "In our tests on ten oxides and oxychlorides of divalent Cu, the gap in r²SCAN with a U missed measured ones by 0.4 eV on average, and was from 1.0 too narrow to 0.4 too wide.", "r²SCAN+U+rVV10 can choose the wrong magnetic order, or give one to a crystal that really has none."], "values": {"mean_charges_e": {"Cu": 1.25, "O": -1.19, "H": 0.6, "Cl": -0.73}, "mean_basin_volumes_Å3": {"Cu": 9.7, "O": 13.3, "H": 2.5, "Cl": 29.1}}, "structure": {"cell": {"a": 5.657, "b": 6.075, "c": 5.594, "beta": 93.18}, "sites": [["Cu", "2a", 0, 0, 0], ["Cu", "2e", 0.0111, 0.25, 0.5004], ["O", "2e", 0.8269, 0.25, 0.8728], ["O", "4f", 0.146, 0.5067, 0.683], ["H", "2e", 0.6663, 0.25, 0.9255], ["H", "4f", 0.3167, 0.5306, 0.6992], ["Cl", "2e", 0.3702, 0.25, 0.2048]], "relaxed_in": "r²SCAN+U+rVV10 (U = 3 eV on Cu)", "starting_structure": "a calculated one from the Materials Project"}, "ground_state": {"method": "r²SCAN+U+rVV10", "program": "our DFT code", "energy_above_hull_meV_per_atom": 6, "magnetic_order": "antiferromagnetic"}, "notes_on_the_results": {"notes": ["The remaining notes are on the crystal's structure and ground state.", "The crystal lies 6 meV per atom above another structure of this formula, a measured one (COD 9007718) in space group Pnma."]}, "run_times": {"this_property": ["Our DFT code, r²SCAN+U+rVV10 single point with Bader charges (36 atoms, 108 k-points, spin-polarised): 73 s on 16 vCPUs (AMD EPYC)."]}}